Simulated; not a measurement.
{"formula": "Ba2VO4", "space_group": "I4/mmm", "property": "band gap and magnetic moments under pressure", "method": {"name": "r²SCAN+U (U = 1 eV on V), from cells of slightly less and more volume with the shape and atoms relaxed, at 0 K", "program": "dft", "known_error": "In our tests of r²SCAN on nine mostly stiff crystals without moments, the gap's dE/d ln V was on average 1.0 eV from the measured one and its dE/dP 7 meV per GPa, though a soft crystal's error per GPa can be many times that, and those tests say nothing of a magnet's slopes."}, "notes": ["The remaining notes are on the crystal's structure and ground state.", "r²SCAN+U can choose the wrong magnetic order, or give one to a crystal that really has none.", "A U can give moments to a compound with one d electron that really has none, as it does the metal SrVO₃, and VO₂, whose ions really pair."], "caution": "The crystal's structure or ground state is in some doubt; see the notes after the results.", "structure": {"cell": {"a": 4.037, "c": 13.047}, "sites": [["Ba", "4e", 0, 0, 0.3596], ["V", "2a", 0, 0, 0], ["O", "4c", 0, 0.5, 0], ["O", "4e", 0, 0, 0.1441]], "relaxed_in": "r²SCAN+U (U = 1 eV on V)", "starting_structure": "a calculated one from the Alexandria database"}, "values": {"gap_slope_with_pressure_meV_per_GPa": -28.8, "gap_slope_with_log_volume_eV": 2.9, "least_direct_gap_slope_with_log_volume_eV": 2.39, "log_moment_slope_with_log_volume": 0.52, "hydrostatic_bulk_modulus_GPa": 101}, "ground_state": {"method": "r²SCAN+U", "program": "dft", "energy_above_hull_meV_per_atom": 21, "band_gap_eV": 1.18, "magnetic_order": "antiferromagnetic"}, "notes_on_the_results": {"notes": ["With 2% less and more volume (steps of 0.02 in ln V), and the shape and atoms relaxed, in the same magnetic order, the pressure changes by +2.15 and −1.88 GPa, which is a bulk modulus of 101 GPa. Each 1% of volume changes a by 0.31% and c by 0.39%.", "The r²SCAN+U gap changes by −57 meV when squeezed and by +59 meV when stretched, so dE/d ln V is 2.90 eV and dE/dP is −28.8 meV per GPa.", "The least direct gap changes by −47 meV when squeezed and by +49 meV when stretched, so its dE/d ln V is 2.39 eV and its dE/dP is −23.7 meV per GPa.", "The integral of the spin density's size, which is 0.17 μB per atom, changes by −1.04% when squeezed and by +1.05% when stretched, so d ln m/d ln V is 0.52.", "The remaining notes are on the crystal's structure and ground state.", "The crystal lies 21 meV per atom above another structure of this formula, one from the Materials Project in space group P2_1/c.", "The lowest calculated mixture of competing phases rests on the fitted energy of V, with which that metal's compounds are usually off by 0.1 eV for each of its atoms, and seldom by over 0.3. Alloys and other metal-rich compounds of V are left out in r²SCAN+U, and one of them might lower the mixture."]}, "run_times": {"this_property": ["r²SCAN+U relaxation in a fixed cell, 8 runs (14 atoms, 200 k-points, spin-polarised): from 11 s (2 steps) to 19 s (4 steps) on 16 vCPUs (AMD EPYC), summing to 2.0 min.", "r²SCAN+U single point with band energies, 3 runs (14 atoms, 200 k-points, bands at 38 k-points, spin-polarised): 11 to 13 s each on 16 vCPUs (AMD EPYC), summing to 36 s.", "Together these used 42 vCPU-minutes."]}}